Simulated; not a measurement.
{"formula": "Sc5MgAu4", "space_group": "P4/mmm", "property": "relaxed structure and formation energy", "method": {"name": "r²SCAN", "program": "our DFT code", "known_error": "On alloys and other crystals with few anions or none in our tests, it missed measured formation enthalpies by 0.05 eV per atom and volumes by 1.5% on average. Its competing phases and elements may have used any of our builds. Put on one zero, their energies agreed within 0.13 meV per atom in nine of ten, but about one magnetic run in fifty ended in another state."}, "notes": ["A learned potential took the relaxation's first steps, and DFT finished it. No distortion of lower symmetry was looked for, except any that an order of spins or orbitals brings, so the crystal may be unstable against one.", "The values with spin–orbit coupling rest on a further run, with no atom moved. All the others leave it out. In our tests on six compounds, our DFT code and VASP differed by 0.01 eV per atom on average in the coupling's effect on the formation energy.", "The hull is built from a list of measured and predicted phases of these elements, in the same method. Most of those were relaxed by a learned potential and then loosely by DFT, which in a few left the potential's cell as it was.", "In our tests the cohesive energies of 22 transition metals missed by 0.4 eV per atom on average, and a compound carries its elements' errors in proportion.", "The states at the Fermi level are averaged over about 0.1 eV.", "A label such as Sc1 counts that element's sites, in the structure's order.", "The formation energy is relative to hcp Sc (ferromagnetic in r²SCAN, unlike the real metal; the moments lower that metal by about 40 meV per Sc atom), hcp Mg and fcc Au.", "Our list of phases has no other structure of this formula, so none was compared."], "structure": {"cell": {"a": 3.432, "c": 17.04}, "sites": [["Sc", "1a", 0, 0, 0], ["Sc", "2g", 0, 0, 0.1944], ["Sc", "2g", 0, 0, 0.3869], ["Mg", "1d", 0.5, 0.5, 0.5], ["Au", "2h", 0.5, 0.5, 0.0987], ["Au", "2h", 0.5, 0.5, 0.2971]], "relaxed_in": "r²SCAN", "before_relaxation": {"source": "a calculated one from the Alexandria database", "space_group": "P4/mmm", "cell": {"a": 3.433, "c": 17.232}, "sites": [["Sc", "1a", 0, 0, 0], ["Sc", "2g", 0, 0, 0.1958], ["Sc", "2g", 0, 0, 0.3891], ["Mg", "1d", 0.5, 0.5, 0.5], ["Au", "2h", 0.5, 0.5, 0.0988], ["Au", "2h", 0.5, 0.5, 0.2979]]}}, "values": {"formation_energy_eV_per_atom": -0.695, "energy_above_hull_meV_per_atom": 63, "cohesive_energy_eV_per_atom": 4.25, "band_gap_eV": 0.0, "states_at_fermi_level_per_eV_per_atom": 0.69, "unenhanced_sommerfeld_coefficient_mJ_per_K2_per_mol_of_atoms": 1.62, "density_g_per_cm3": 8.58, "volume_Å3_per_atom": 20.07, "magnetic_order": "none", "formation_energy_with_spin_orbit_eV_per_atom": -0.722, "band_gap_with_spin_orbit_eV": 0.0, "states_at_fermi_level_with_spin_orbit_per_eV_per_atom": 0.69, "dimensions_of_bonding": 3, "is_polar": false, "nearest_neighbours_Å": {"Sc–Au": 2.87, "Sc–Mg": 3.1}, "neighbours": {"Sc1": "8 Au at 2.95 Å and 6 Sc (2 at 3.31 and 4 at 3.43 Å)", "Sc2": "8 Au (4 at 2.92 and 4 at 2.99 Å) and 6 Sc (1 at 3.28, 1 at 3.31 and 4 at 3.43 Å)", "Sc3": "4 Au at 2.87 Å, 4 Mg at 3.10 Å and 5 Sc (1 at 3.28 and 4 at 3.43 Å)", "Mg": "8 Sc at 3.10 Å, 4 Mg at 3.43 Å and 2 Au at 3.46 Å", "Au1": "8 Sc (4 at 2.92 and 4 at 2.95 Å) and 6 Au (1 at 3.36, 1 at 3.38 and 4 at 3.43 Å)", "Au2": "8 Sc (4 at 2.87 and 4 at 2.99 Å), 5 Au (1 at 3.38 and 4 at 3.43 Å) and 1 Mg at 3.46 Å"}, "lowest_mixture_of_other_formulas": [{"formula": "ScAu", "space_group": "Cmcm", "share_of_atoms": 0.4, "formation_energy_eV_per_atom": -0.86, "structure_is_by_analogy": true}, {"formula": "Sc2Au", "space_group": "Pnma", "share_of_atoms": 0.3, "formation_energy_eV_per_atom": -0.715, "structure_is_from": "the Materials Project"}, {"formula": "ScMgAu", "space_group": "Pnma", "share_of_atoms": 0.3, "formation_energy_eV_per_atom": -0.667, "structure_is_from": "OQMD"}], "energy_above_that_mixture_meV_per_atom": 63}, "notes_on_the_results": {"notes": ["The ScAu in the mixture lies 5 meV per atom below a measured form, which is in space group Pm-3m (COD 1510291).", "No lower state came from starting with parallel or opposed spins."]}, "run_times": {"relaxation_and_ground_state": ["The learned potential PET-MAD, first guess at the structure, which DFT may not use (10 atoms): 14 s on 4 vCPUs (AMD EPYC).", "Our DFT code, r²SCAN single point, 12 runs: from 12 s (10 atoms, 162 k-points, light settings) to 32 s (20 atoms, 81 k-points, spin-polarised, light settings) on 4 vCPUs (AMD EPYC), summing to 3.8 min.", "Our DFT code, r²SCAN single point (20 atoms, 100 k-points, spin-polarised, light settings): 13 s on 16 vCPUs (AMD EPYC).", "Our DFT code, r²SCAN relaxation (10 atoms, 256 k-points, 5 steps): 12 s on 16 vCPUs (AMD EPYC).", "Our DFT code, r²SCAN single point with band energies (10 atoms, 256 k-points, bands at 126 k-points): 11 s on 16 vCPUs (AMD EPYC).", "Our DFT code, r²SCAN single point with density of states (10 atoms, 98 k-points, 784-point k-mesh for the density of states): 18 s on 4 vCPUs (AMD EPYC).", "Our DFT code, r²SCAN+SOC single point with density of states (10 atoms, 98 k-points, 784-point k-mesh for the density of states): 23 s on 16 vCPUs (AMD EPYC).", "Together these used 33 vCPU-minutes."]}}